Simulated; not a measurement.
{"formula": "Ag4Au8Sb", "space_group": "Pmm2", "property": "Bader charges", "method": {"name": "r²SCAN, with Bader's analysis of the density", "program": "our DFT code", "known_error": "In our tests on over 100 crystals, our DFT code's and VASP's mean charges of an element differed by 0.01 e in the median, and by about 0.3 e at most, in perchlorates, where our DFT code's match a calculation with all the electrons."}, "notes": ["Sites are numbered by element in the order of the structure's list, and are given only where an element's atoms differ by 0.05 e or more.", "A Bader charge is not an oxidation state: in a salt it's usually smaller, and in an alloy it also counts how the atoms share the space.", "Our own script averages the atoms' charges, and gives any maximum of the density on a bond between two like atoms of a non-metal or metalloid to those atoms.", "Electrons between the atoms, as in an electride, count as an atom's unless the density has a maximum there.", "The values leave out spin–orbit coupling."], "values": {"mean_charges_e": {"Ag": 0.25, "Au": -0.15, "Sb": 0.21}, "charges_of_unlike_sites_e": {"Ag1": 0.27, "Ag2": 0.27, "Ag3": 0.26, "Ag4": 0.19, "Au1": -0.11, "Au2": -0.26, "Au3": -0.15, "Au4": -0.08, "Au5": -0.16, "Au6": -0.19, "Au7": -0.15, "Au8": -0.1}, "mean_basin_volumes_Å3": {"Ag": 16.2, "Au": 19.2, "Sb": 26.8}}, "structure": {"cell": {"a": 2.925, "b": 4.707, "c": 17.79}, "sites": [["Ag", "1a", 0, 0, 0], ["Ag", "1b", 0, 0.5, 0.1883], ["Ag", "1c", 0.5, 0, 0.4236], ["Ag", "1d", 0.5, 0.5, 0.6268], ["Au", "1a", 0, 0, 0.2824], ["Au", "1a", 0, 0, 0.5632], ["Au", "1b", 0, 0.5, 0.4756], ["Au", "1b", 0, 0.5, 0.9015], ["Au", "1c", 0.5, 0, 0.1404], ["Au", "1c", 0.5, 0, 0.861], ["Au", "1d", 0.5, 0.5, 0.0468], ["Au", "1d", 0.5, 0.5, 0.3309], ["Sb", "1a", 0, 0, 0.7188]], "relaxed_in": "r²SCAN", "starting_structure": "a calculated one from the Alexandria database"}, "ground_state": {"method": "r²SCAN", "program": "our DFT code", "energy_above_hull_meV_per_atom": 71, "magnetic_order": "none"}, "run_times": {"this_property": ["Our DFT code, r²SCAN single point with Bader charges (13 atoms, 336 k-points): 24 s on 16 vCPUs (AMD EPYC)."]}}